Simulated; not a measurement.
{"formula": "C5H8LiNO4", "space_group": "P1", "property": "band gap", "method": {"name": "HSE06, without phonons or spin–orbit coupling, but for the values that name the coupling", "program": "dft"}, "notes": ["Coordinates of k are in the reciprocal axes of the conventional cell."], "structure": {"cell": {"a": 5.277, "b": 7.796, "c": 7.805, "alpha": 90.2, "beta": 106.76, "gamma": 95.83}, "sites": [["Li", "1a", 0.0015, 0.0018, -0.0043], ["Li", "1a", 0.2017, 0.5228, 0.4425], ["C", "1a", 0.1138, 0.8773, 0.3643], ["C", "1a", 0.181, 0.3556, 0.0857], ["C", "1a", 0.3327, 0.6692, 0.9114], ["C", "1a", 0.4161, 0.8572, 0.8875], ["C", "1a", 0.4639, 0.394, 0.0715], ["C", "1a", 0.5355, 0.587, 0.0595], ["C", "1a", 0.6825, 0.187, 0.5189], ["C", "1a", 0.7002, 0.3813, 0.5472], ["C", "1a", 0.8687, 0.9321, 0.4096], ["C", "1a", 0.9149, 0.1232, 0.4674], ["O", "1a", 0.0219, 0.2504, 0.971], ["O", "1a", 0.1254, 0.4325, 0.2078], ["O", "1a", 0.1667, 0.9427, 0.2313], ["O", "1a", 0.2351, 0.9592, 0.8536], ["O", "1a", 0.2493, 0.7747, 0.4682], ["O", "1a", 0.515, 0.44, 0.5948], ["O", "1a", 0.6535, 0.9041, 0.8979], ["O", "1a", 0.8899, 0.4762, 0.5181], ["N", "1a", 0.5006, 0.2954, 0.9189], ["N", "1a", 0.8088, 0.8225, 0.5521], ["H", "1a", 0.097, 0.1458, 0.5792], ["H", "1a", 0.1384, 0.6584, 0.9365], ["H", "1a", 0.3057, 0.6045, 0.7816], ["H", "1a", 0.3886, 0.1749, 0.8965], ["H", "1a", 0.4538, 0.3588, 0.7994], ["H", "1a", 0.495, 0.1498, 0.4143], ["H", "1a", 0.545, 0.646, 0.1887], ["H", "1a", 0.6015, 0.3501, 0.1925], ["H", "1a", 0.657, 0.1276, 0.6408], ["H", "1a", 0.6105, 0.8208, 0.5472], ["H", "1a", 0.7019, 0.2755, 0.9452], ["H", "1a", 0.734, 0.6094, 0.0418], ["H", "1a", 0.6957, 0.9113, 0.2912], ["H", "1a", 0.8421, 0.694, 0.5361], ["H", "1a", 0.9329, 0.8665, 0.676], ["H", "1a", 0.9511, 0.1958, 0.3558]], "relaxed_in": "r²SCAN+rVV10", "starting_structure": "a measured one from the Crystallography Open Database"}, "values": {"band_gap_eV": 6.84, "gap_type": "indirect, but nearly direct", "valence_top_at": "Γ", "conduction_bottom_at": "zone-boundary point k = (−0.5, 0.5, 0.5)", "least_direct_gap_eV": 6.86, "least_direct_gap_at": "zone-boundary point k = (−0.5, 0.5, 0.5)", "band_gap_with_spin_orbit_eV": 6.84}, "ground_state": {"method": "r²SCAN+rVV10", "program": "dft", "energy_above_hull_meV_per_atom": 85, "band_gap_eV": 5.48, "magnetic_order": "none"}, "notes_on_the_results": {"notes": ["Spin–orbit coupling doesn't change the gap in r²SCAN on this structure, and so is taken not to change HSE06's."], "on_the_method": {"known_error": "In our tests on 19 crystals other than halides to which it gave over 6 eV, HSE06 missed the measured gap, mostly an edge of absorption, by 0.65 eV on average, and was usually too narrow."}}, "run_times": {"this_property": ["HSE06 single point with band energies (38 atoms, 20 k-points, bands at 9 k-points): 47 s on 16 vCPUs (AMD EPYC).", "r²SCAN single point, 2 runs (38 atoms): 9 s (32 k-points) and 24 s (144 k-points) on 16 vCPUs (AMD EPYC).", "r²SCAN single point with band energies, 3 runs (38 atoms, 32 k-points): from 9 s (bands at 15 k-points) to 24 s (bands at 129 k-points) on 16 vCPUs (AMD EPYC), summing to 56 s.", "r²SCAN+SOC single point with band energies (38 atoms, 32 k-points, with a search for the band edges over many further k-points): 72 s on 16 vCPUs (AMD EPYC).", "Together these used 55 vCPU-minutes.", "Of these, the runs added for a study of the band edges with spin–orbit coupling (methods run: r²SCAN, r²SCAN+SOC) used 43 vCPU-minutes.", "A calculation may also rest on runs that weren't added for it."]}}